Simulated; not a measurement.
{"formula": "HfTi3C2Sb2", "space_group": "P3m1", "property": "plasma frequency and Fermi velocity", "method": {"name": "r²SCAN", "program": "The DFT code and BoltzTraP2 26.3.1", "known_error": "In our tests on 28 metals, its plasma frequencies missed the measured ones by 13% in the median and were mostly too high, most of all in the magnets Fe and FeSn, at 1.7 and 2.6 times the measured."}, "notes": ["BoltzTraP2 interpolated the bands from 492 irreducible k-points. The sums over the Fermi surface are at 300 K, without spin–orbit coupling. The plasma frequency is Drude's, unscreened. All electrons are taken to have one mean free path λ, which isn't calculated. Correlations that make electrons heavier are left out."], "structure": {"cell": {"a": 3.289, "c": 13.263}, "sites": [["Hf", "1a", 0, 0, 0], ["Ti", "1a", 0, 0, 0.3378], ["Ti", "1b", "1/3", "2/3", 0.4994], ["Ti", "1b", "1/3", "2/3", 0.8263], ["C", "1c", "2/3", "1/3", 0.4186], ["C", "1c", "2/3", "1/3", 0.9076], ["Sb", "1a", 0, 0, 0.6631], ["Sb", "1b", "1/3", "2/3", 0.1751]], "relaxed_in": "r²SCAN", "starting_structure": "a calculated one from the Open Quantum Materials Database"}, "values": {"plasma_frequency_eV": 4.69, "rms_fermi_velocity_1e5_m_per_s": 4.61, "resistivity_times_mean_free_path_1e-16_ohm_m2": 10.8, "lowest_plasma_frequency_eV": 3.49, "highest_plasma_frequency_eV": 5.19, "resistivity_times_mean_free_path_along_best_axis_1e-16_ohm_m2": 8.76, "resistivity_times_mean_free_path_along_worst_axis_1e-16_ohm_m2": 20.5}, "ground_state": {"method": "r²SCAN", "program": "dft", "energy_above_hull_meV_per_atom": 29, "magnetic_order": "none"}, "notes_on_the_results": {"notes": ["The plasma frequency is 5.19 eV in the ab plane and 3.49 along c, with a root mean square of 4.69. On their own k-mesh, these sums have 0.61 states per eV and atom at the Fermi level.", "The resistivity times λ is 8.76 × 10⁻¹⁶ Ω m² in the ab plane and 20.5 along c, with a harmonic mean of 10.8."]}, "run_times": {"this_property": ["r²SCAN single point with band energies (8 atoms, 432 k-points, bands at 88 k-points): 24 s on 4 vCPUs (AMD EPYC).", "r²SCAN single point with band energies, 4 runs (8 atoms, 432 k-points): from 10 s (bands at 492 k-points) to 17 s (bands at 320 k-points) on 16 vCPUs (AMD EPYC), summing to 57 s.", "BoltzTraP2, band interpolation and Boltzmann transport, 3 runs (8 atoms, 8 bands): from 6 s (88 irreducible k-points) to 9 s (492 irreducible k-points) on 4 vCPUs (AMD EPYC), summing to 21 s.", "Together these used 18 vCPU-minutes."]}}